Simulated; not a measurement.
{"property": "capture of carriers at a defect's level", "host": "wurtzite AlN", "formula": "AlN", "space_group": "P6_3mc", "defect": "Ca on a site of Al next to Ca on a site of Al", "symbol": "Ca_Al–Ca_Al", "level": "(+1/0)", "series": ["Capture at the levels of Ca_Al–Ca_Al in wurtzite AlN", "Capture at the (+1/0) level of Ca_Al in wurtzite AlN, alone and with a neighbouring defect"], "method": "Every value is calculated by DFT, and not measured, in our plane-wave PAW DFT code. Each is under its method's name: the screened hybrid HSE06; DD-r²SCAN, which is r²SCAN with a share of 1/ε∞ = 0.236 of unscreened exact exchange; the middle-range hybrid HISS; or plain r²SCAN, whose gap is too narrow. The cell has 160 sites, on r²SCAN's lattice, with one mean-value k-point and smooth cutoffs centred on 480 eV (HSE06 and HISS) and 510 eV (DD-r²SCAN and r²SCAN). Each charge's start came from a search of many sites, shapes and spins in r²SCAN and HSE06, on an earlier build. HSE06 relaxed those starts. To find two states that a downhill path joins, one charge's structure is then given the other charge and relaxed. Each method relaxed both states at those spins, and followed each along the line through the minima, with closed shells kept unpolarised. Lower electronic states were searched for at both minima's structures, and not at the other points. The points take a looser SCF tolerance than the default, which moved a test's energy by under 0.2 meV. Where the carrier leaves its orbital on the defect, the difference of the two curves is extended as a straight line. Levels have Kumagai and Oba's correction (Phys. Rev. B 89, 195205), and count from that method's own band edges. The ions beyond the cell are added, as a second vibration that a point charge displaces, to the relaxation energies, Huang–Rhys factors, light, barriers and cross-sections. Cross-sections follow Alkauskas, Yan and Van de Walle (Phys. Rev. B 90, 075202), on each method's anharmonic curves. All take HSE06's electron–phonon coupling with the bands within 26 meV of the edge, uncorrected for the cell's charge, and a point charge's Sommerfeld factor at HSE06's harmonic mean mass. That analysis is by our own code. There is no spin–orbit coupling, dispersion term, vibrational entropy or narrowing of the gap by vibrations.", "lab_check": {"result": "This kind missed most of the marks that were set before it was compared with measurements. Only its levels passed. The figures are HSE06's, mostly for Si, Ge and GaN, and no gate oxide or silicon nitride was checked.", "levels": "Passed in HSE06 and DD-r²SCAN, and missed in the other two. 55 of 57 were found, and missed by 0.13 eV on average (10% of the gap), and by up to 0.67. DD-r²SCAN's missed by 0.13, HISS's by 0.18 and r²SCAN's by 0.28. Differences within a host missed by 0.14 eV, which is 90% of their mean size, though those over 0.2 eV had the right sign in 93% of pairs. The only three in oxides (Ga₂O₃ and ZnO) were all about 0.4 eV too shallow (34 to 71% of their depth). HSE06's gaps of GaN and AlN are 8% too narrow, and the other hybrids' 5 to 16% too wide. Oxides' gaps may be further off.", "relaxation_energies": "Missed. 20 were too large by 0.17 eV on average (53% of the measured mean), as an offset and not a factor, and the other hybrids' were larger still. In GaN about 0.07 eV of that comes from how the measured ones are defined. Changes within a host were good to 28%, and those over 0.1 eV had the right sign in 96% of pairs. Ten phonon energies were 37% too low, largely as they leave out the ions beyond the cell.", "light": "Missed. All 16 energies were too low, by 0.45 eV on average (17%; DD-r²SCAN's missed by 12% and HISS's by 11%) and by up to 1.3 in ZnO, though changes over 0.2 eV within a host all had the right sign. Ten widths in GaN were within 11% on average, but their order was unreliable.", "cross_sections": "Missed badly. 30 of 44 got a value. The 16 that release under three times their relaxation energy were off by a median factor of 10, and by up to 10⁵. The other 14 were off by a median factor of about 6,000, and by up to 10¹⁰ or more, nearly all too low, as were all 7 at attractive centres.", "barriers": "Missed. The cross-sections' own had a value for only 11, which missed by 0.02 eV on average, or as much as their size. Of the 16 classical barriers on the curves, 8 were under 0.1 eV, and the rest were 0.12 to 2.3 eV. So a high barrier or a small cross-section here doesn't show that the real capture is slow."}, "known_error": "A random sample, of 69 levels of 25 defects, was repeated in HSE06 in a cell about twice as large, at one k-point. In gaps over 2 eV the levels moved by 0.3% of the gap on average, the relaxation energies by 1.5% of their mean and the barriers by 5% of theirs. In narrower gaps those were 1.3%, 7% and 27%, the last mostly in a few cases. Cross-sections typically moved under twofold, but at worst by over 10⁵ (in Ge). By the later, fuller set of those repeats, about one in nine distances between the minima, and one in seven Huang–Rhys factors, moved by 10% or more. Searching 26 crossings in all coordinates changed their barriers by about 20% of their mean, and lowered 5 by over 0.1 eV. In a small cell, VASP's HSE06 repeated 172 sums of the two relaxation energies to 0.3% of their mean in the wider gaps, and to 0.5% in the narrower. In one more it ended in another electronic state, and was 55% higher. A barrier that rests on an extended curve is rough. Searching 61 defects again, with three times the random moves, found a lower state at 7 of their 183 stable charges (4%).", "definitions": "Q is the mass-weighted distance along the straight line from the higher charge's minimum (x = 0) to the lower's (x = 1). A charge's relaxation energy is its energy at the other's structure above its own minimum. Its phonon energy is from the cell's curvature along Q about that minimum, and its Huang–Rhys factor counts the phonons in its relaxation. A barrier on the curves is the least classical energy at which the two states meet, with the carrier at its band's edge. Tunnelling or a crossing off the line can make a real activation energy far lower, and a repulsive centre's field adds to it. Marcus's is (released − λ)²/4λ, for the mean relaxation energy λ, where the two are within twofold. A capture is inverted if it releases more than the final charge's relaxation energy. Light's energies are vertical ones, between the level and that band's edge. They're given where they lie in the gap and both charges keep the carrier on the defect, and don't show that it glows. A width is at half height, for a Gaussian. It takes one vibration along the line for all those in the cell, and so is narrower than they would give wherever soft and stiff ones both take part. A cross-section is for direct capture by many phonons alone, into one final structure, and is the coefficient over √(3kT/m), with the density-of-states mass. It leaves out capture through excited or hydrogen-like states, other vibrations, Auger capture and light, so a real one can be far larger. The carrier is taken to be in its band, though many oxides trap holes by themselves. A host's atom between the sites, with an empty site beside it, has sometimes just swung aside by about 1 Å, with its bonds whole. A small v is a vacancy.", "notes_with_values_in_HSE06_unless_they_name_another_method": ["Some of these results are doubtful; see the notes after them."], "band_gap_eV": {"HSE06": 5.59, "DD-r²SCAN": 6.65, "HISS": 6.62, "r²SCAN": 4.91}, "level_above_valence_band_eV": {"HSE06": 0.55, "DD-r²SCAN": 1.09, "HISS": 1.0, "r²SCAN": 0.11}, "distance_between_the_minima_u½Å": {"HSE06": 1.66, "DD-r²SCAN": 1.64, "HISS": 1.63, "r²SCAN": 1.55}, "longest_move_of_an_atom_Å": {"HSE06": 0.16, "DD-r²SCAN": 0.15, "HISS": 0.15, "r²SCAN": 0.15}, "part_of_each_relaxation_energy_from_ions_beyond_the_cell_eV": 0.2, "states": [{"charge": 1, "net_spin_μB": 3, "structure_in_HSE06": "One Ca lies on a 4-fold site of Al, with 5 N at 2.17 to 2.89 Å. One Ca lies on a 4-fold site of Al, with 5 N at 2.16 to 2.73 Å. Those two atoms are 3.19 Å apart.", "relaxation_energy_eV": {"HSE06": 0.68, "DD-r²SCAN": 0.83, "HISS": 0.9, "r²SCAN": 0.35}, "phonon_energy_meV": {"HSE06": 41, "DD-r²SCAN": 44, "HISS": 47, "r²SCAN": 32}, "Huang_Rhys_factor": {"HSE06": 13.0, "DD-r²SCAN": 16.0, "HISS": 17.0, "r²SCAN": 6.5}}, {"charge": 0, "net_spin_μB": 2, "structure_in_HSE06": "One Ca lies on a 4-fold site of Al, with 4 N at 2.18 to 2.25 Å. One Ca lies on a 4-fold site of Al, with 5 N at 2.16 to 2.70 Å. Those two atoms are 3.18 Å apart.", "relaxation_energy_eV": {"HSE06": 0.79, "DD-r²SCAN": 0.89, "HISS": 0.94, "r²SCAN": 0.52}, "phonon_energy_meV": {"HSE06": 44, "DD-r²SCAN": 48, "HISS": 50, "r²SCAN": 39}, "Huang_Rhys_factor": {"HSE06": 15.0, "DD-r²SCAN": 16.0, "HISS": 17.0, "r²SCAN": 10.0}}], "electron_capture": {"reaction": "Ca_Al–Ca_Al(+1) + e⁻ → Ca_Al–Ca_Al(0)", "centre": "attractive", "energy_released_eV": {"HSE06": 5.04, "DD-r²SCAN": 5.55, "HISS": 5.62, "r²SCAN": 4.8}, "barrier_rests_on_an_extended_curve_in": "HSE06, DD-r²SCAN, HISS and r²SCAN", "barrier_on_the_curves_eV": {"HSE06": "over 2.5", "DD-r²SCAN": "over 2.5", "HISS": "over 2.5", "r²SCAN": "over 2.5"}, "Marcus's_barrier_eV": {"HSE06": "over 2.5", "DD-r²SCAN": "over 2.5", "HISS": "over 2.5", "r²SCAN": "over 2.5"}, "emitted_light_eV": {"HSE06": 4.25, "DD-r²SCAN": 4.67, "HISS": 4.68, "r²SCAN": 4.28}, "its_width_at_0_K_eV": {"HSE06": 0.48, "DD-r²SCAN": 0.54, "HISS": 0.56}, "absorbed_light_that_frees_the_carrier_eV": {"DD-r²SCAN": 6.38, "HISS": 6.52}, "doubts_on_the_cross_section": "In HSE06 the capture releases over three times its relaxation energy, where one vibration gives far too little, and other routes usually take over. An attractive centre often captures much faster through its hydrogen-like states.", "direct_multiphonon_cross_section_at_300_K_cm²": {"HSE06": "under 1e-24", "DD-r²SCAN": "under 1e-24", "HISS": "under 1e-24", "r²SCAN": "under 1e-24"}, "in_HSE06": {"coupling_eV_per_u½Å": 0.0048, "coupling_taken_at": "Ca_Al–Ca_Al(+1)", "Sommerfeld_factor_at_300_K": 11.0}}, "hole_capture": {"reaction": "Ca_Al–Ca_Al(0) + h⁺ → Ca_Al–Ca_Al(+1)", "centre": "neutral", "energy_released_eV": {"HSE06": 0.55, "DD-r²SCAN": 1.09, "HISS": 1.0, "r²SCAN": 0.11}, "barrier_rests_on_an_extended_curve_in": "HSE06, DD-r²SCAN and HISS", "barrier_on_the_curves_eV": {"HSE06": 0.01, "DD-r²SCAN": 0.03, "HISS": 0.0, "r²SCAN": 0.06}, "Marcus's_barrier_eV": {"HSE06": 0.01, "DD-r²SCAN": 0.02, "HISS": 0.0, "r²SCAN": 0.06}, "emitted_light_eV": {"DD-r²SCAN": 0.27, "HISS": 0.1}, "absorbed_light_that_frees_the_carrier_eV": {"HSE06": 1.34, "DD-r²SCAN": 1.98, "HISS": 1.94, "r²SCAN": 0.62}, "direct_multiphonon_cross_section_at_300_K_cm²": {"HSE06": 1.3e-14, "DD-r²SCAN": 1e-14, "HISS": 1.5e-14, "r²SCAN": 5.8e-15}, "its_range_among_the_hybrids_in_decades": 0.2, "in_HSE06": {"coupling_eV_per_u½Å": 0.047, "coupling_taken_at": "Ca_Al–Ca_Al(+1)", "Sommerfeld_factor_at_300_K": 1.0, "coefficient_at_300_K_cm³_per_s": 1.2e-07, "cross_section_cm²": {"150 K": 2e-14, "450 K": 9.8e-15}, "its_activation_energy_near_300_K_eV": -0.02}}, "agreement_between_methods": {"the_level_lies": {"in the gap's lower half": "HSE06, DD-r²SCAN, HISS and r²SCAN"}, "the_lower_barrier_on_the_curves_is": {"the hole's": "HSE06, DD-r²SCAN, HISS and r²SCAN"}, "the_electron's_capture_is": {"inverted": "HSE06, DD-r²SCAN, HISS and r²SCAN"}, "the_hole's_capture_is": {"not inverted": "HSE06 and r²SCAN", "inverted": "DD-r²SCAN and HISS"}, "range_of_λ_among_the_hybrids_as_percent_of_its_mean": 22}, "atoms_in_HSE06": {"orbital_that_takes_the_carrier": "By Löwdin's projections at x = 0.5 and one k-point, which can make like atoms differ, it has 61% on N5 (mostly p), 5% on N10 (mostly p) and 5% on N9 (mostly p), and 4% on the half of the atoms that is furthest from the defect.", "bonds_and_near_distances_that_change_most_Å_from_+1_to_0": ["Al1–N5 1.942 → 1.847", "N3–Ca1 2.888 → 2.975", "Al2–N5 1.899 → 1.821", "Al3–N5 1.904 → 1.827", "N5–Ca1 2.219 → 2.179", "Al3–N8 1.870 → 1.909"], "columns": "atom | place at x = 0, in Å from the defect's middle | move to x = 1, in Å | moments at x = 0 and 1, in μB | Bader charges likewise", "nearest_atoms": ["Ca1 | 0.87 -0.41 1.27 | -0.12 -0.01 0.05 | 0.12 0.07 | 1.46 1.44", "Ca2 | -0.87 0.41 -1.27 | 0.02 0.01 -0.04 | 0.10 0.09 | 1.44 1.43", "N1 | -0.75 2.52 -1.71 | 0.00 0.01 -0.01 | 0.02 0.02 | -2.37 -2.37", "N2 | 0.81 -2.52 0.77 | 0.00 -0.02 -0.01 | 0.02 0.01 | -2.37 -2.39", "N3 | 1.04 -0.59 -1.61 | 0.01 -0.01 -0.03 | 0.02 0.01 | -2.37 -2.38", "N4 | -2.69 -0.69 -1.78 | 0.00 0.01 0.00 | 0.64 0.64 | -1.80 -1.80", "N5 | 2.74 0.66 0.71 | -0.13 -0.08 0.05 | 0.65 0.01 | -1.79 -2.38", "N6 | -1.08 0.62 0.99 | -0.07 0.04 -0.05 | 0.68 0.67 | -1.69 -1.70", "N7 | 0.80 -0.44 3.51 | -0.01 -0.01 0.05 | 0.02 0.01 | -2.38 -2.40", "Al1 | 2.48 0.46 -1.20 | -0.01 -0.01 0.13 | 0.02 0.00 | 2.48 2.48", "Al2 | 4.04 -0.49 1.48 | -0.08 0.06 -0.04 | 0.02 0.00 | 2.48 2.48", "Al3 | 2.40 2.37 1.48 | 0.02 -0.10 -0.04 | 0.02 0.00 | 2.48 2.48", "N8 | 0.81 3.13 0.86 | 0.01 0.00 0.00 | 0.00 0.00 | -2.48 -2.49", "N9 | 5.51 0.45 0.84 | 0.01 -0.01 0.01 | 0.06 0.01 | -2.44 -2.48", "N10 | 3.95 3.16 0.85 | 0.00 0.01 0.01 | 0.05 0.00 | -2.44 -2.48"]}, "curves_in_HSE06": {"columns": "x | Q in u½Å | the cell's energy in eV above its own minimum, of Ca_Al–Ca_Al(+1) | of Ca_Al–Ca_Al(0). Brackets mark a point that the curve leaves out, as one charge's electrons are changing their state there or before it, and a dash one that wasn't obtained.", "points": ["-2.21 | -3.66 | 2.586 | –", "-1.60 | -2.66 | 1.391 | –", "-1.04 | -1.72 | 0.595 | –", "-0.51 | -0.84 | 0.142 | (0.854)", "0.00 | 0.00 | 0.000 | 0.590", "0.25 | 0.41 | 0.035 | 0.346", "0.50 | 0.83 | 0.136 | 0.157", "0.75 | 1.24 | 0.295 | 0.040", "1.00 | 1.66 | (0.477) | 0.000", "1.47 | 2.43 | (0.668) | 0.146", "1.95 | 3.23 | – | 0.606", "2.43 | 4.03 | – | 1.404", "2.94 | 4.87 | – | 2.603"]}, "repeats": {"HSE06_in_72_sites_at_one_k_point": {"level_above_valence_band_eV": 0.46, "distance_u½Å": 1.54, "relaxation_energies_eV": [0.65, 0.8], "barriers_eV": {"electron": "over 2.5", "hole": 0.02}}, "HSE06_in_320_sites_at_one_k_point": {"level_above_valence_band_eV": 0.62, "distance_u½Å": 1.67, "relaxation_energies_eV": [0.68, 0.78], "barriers_eV": {"electron": "over 2.5", "hole": 0.0}, "cross_sections_at_300_K_cm²": {"electron": "under 1e-24", "hole": 2.3e-14}}}, "host_crystal": {"primitive_cell_Å": ["3.1071 0.0000 0.0000", "-1.5536 2.6908 0.0000", "0.0000 0.0000 4.9789"], "supercell_matrix": [[-4, 0, 0], [1, -2, 2], [2, 5, 0]], "nearest_image_Å": 12.4, "means_over_directions_in_r²SCAN": {"optical_permittivity": 4.24, "static_permittivity": 8.23, "mean_longitudinal_optical_phonon_meV": 113}, "masses_of_one_band_and_valley_in_HSE06": {"electron": {"density_of_states": 0.3, "harmonic_mean": 0.3}, "hole": {"density_of_states": 1.6, "harmonic_mean": 0.64}}}, "notes_on_the_results": {"notes_with_values_in_HSE06_unless_they_name_another_method": ["In the search for starts Ca_Al–Ca_Al(+1) had another spin within 0.1 eV, so its spin is undecided.", "In HSE06 and r²SCAN the carrier changes its orbital on the defect between the minima. The curves keep to one orbital, so barriers beyond that change are less sure."]}, "run_times": ["HSE06 relaxation and search for lower electronic states in our DFT code, 3 runs (160 atoms): 23 to 30 s each on one H100.", "HSE06 in our DFT code: both charges' relaxations, the points of both curves, and the searches for lower electronic states, 3 runs (72 to 320 atoms): 121 to 489 s each on one H100.", "HSE06 relaxation of the perfect supercell, and band edges in the primitive cell, in our DFT code, 3 runs (72 to 320 atoms): 11 to 24 s each on one H200.", "HSE06 electron–phonon couplings with the band edges in our DFT code, 2 runs (160 to 320 atoms): 125 to 345 s each on one H100.", "DD-r²SCAN in our DFT code: both charges' relaxations, the points of both curves, and the searches for lower electronic states (160 atoms): 210 s on one H100.", "DD-r²SCAN relaxation of the perfect supercell, and band edges in the primitive cell, in our DFT code (160 atoms): 17 s on one H200.", "HISS in our DFT code: both charges' relaxations, the points of both curves, and the searches for lower electronic states (160 atoms): 287 s on one H100.", "HISS relaxation of the perfect supercell, and band edges in the primitive cell, in our DFT code (160 atoms): 34 s on one H200.", "r²SCAN in our DFT code: both charges' relaxations, the points of both curves, and the searches for lower electronic states (160 atoms): 878 s on 32 vCPUs (AMD EPYC 9755).", "r²SCAN relaxation of the perfect supercell, and band edges in the primitive cell, in our DFT code (160 atoms): 12 s on one H200.", "two points in the RPA on HSE06's orbitals in our DFT code, in the small cell, 2 runs (72 atoms): 135 to 142 s each on one H100."]}